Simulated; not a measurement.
{"title": "CHF₃ breaking the Si–O back bond of (*O)₂SiF₂, on amorphous SiO₂ with 4.1 F per nm² (after 1 HF), at site 1", "sort": "cleavage of a back bond", "process": "chemical etching, by neutral molecules or atoms in a vacuum, with no ions, light or solvent", "equation": "(*O)₂SiF₂ + CHF₃(g) → (*O)SiF₃ + *OCHF₂", "notation": "A star marks an atom that is bound to the rest of the solid, a dot a dangling bond, and (g) one molecule or atom in the gas.", "surface": "amorphous SiO₂ with 4.1 F per nm². The surface had already been through (*O)₃SiF + HF(g) → (*O)₂SiF₂ + *OH. Each earlier step gave the lowest such product that a search found, whatever its barrier. The values are those of this slab's site 1 alone, and a glass's other sites can differ widely, even with the same formula.", "molecules": ["CHF₃, trifluoromethane"], "series": [{"series": "A molecule breaks one of a surface atom's bonds (the proton's relay: none; the surface: amorphous SiO₂ with 4.1 F per nm²; the site: 1; the bond: to *O (a back bond); the atom's end groups: F₂; the atom's bonds to the solid: 2; the earlier steps: 1 × HF)", "what_changes": "the etchant", "here": "CHF₃"}, {"series": "A molecule breaks one of a surface atom's bonds (the etchant: CHF₃; the proton's relay: none; the atom's end groups: F₂; the atom's bonds to the solid: 2; the earlier steps: 1 × HF; the kind of bond: one to the solid)", "what_changes": "the surface and its site", "here": "amorphous SiO₂ with 4.1 F per nm²; site 1; (*O)₂SiF₂; bond to *O (a back bond)"}, {"series": "A molecule breaks one of a surface atom's bonds (the etchant: CHF₃; the proton's relay: none; the surface: amorphous SiO₂ with 4.1 F per nm²; the site: 1; the atom's end groups at first: F; the kind of bond: one to the solid; the earlier steps' gas: HF)", "what_changes": "the number of earlier steps on that atom", "here": "1, (*O)₂SiF₂, bond to *O (a back bond)"}], "method": {"slab": "The slab was cut from a glass that the learned potential PET-MAD-S 1.6 quenched from the melt, and that r²SCAN+rVV10 relaxed to zero stress. Its lower part is held, and the cut bonds there are capped with H or OH. That potential chose which silanols to condense, and annealed the top, and r²SCAN+rVV10 then chose among several forms. F took the place of every silanol's OH, and one Si bears two. For this record DFT relaxed all but the 34 held atoms of the slab's 97 (Si₂₉H₇O₅₄F₇), in a periodic cell of 12.05 by 12.04 Å at 91° (1.45 nm²) that is 25 Å high. The cell's sides and the held atoms' places were set beforehand, with our DFT code, another plane-wave PAW code.", "dft": "Plane-wave PAW DFT in VASP 6.6.1, with a cutoff of 500 eV, the Γ point alone, Gaussian smearing of 0.01 eV and a dipole correction. Each gas is one molecule in a box, at the same cutoff. The PAW datasets are VASP's C_GW_new, F_GW_new, H_GW, O_GW_new and Si, whose projectors are applied in real space on slabs. Structures were converged on r²SCAN+rVV10's own forces, to 0.03 eV/Å unless a doubt says otherwise, by our optimiser, in which a learned potential only chooses the next point. Each energy is then a single point from a fresh start, with its total moment held at a whole number. Where a closed shell on a slab had orbitals that polarise easily, or a narrow gap, a start with opposed moments was tried too, and a triplet if that won, if the gap was narrow or, in r²SCAN+rVV10, if one atom had filled and empty levels close together. A molecule with a small gap was tried at other total moments. Other methods began from r²SCAN+rVV10's moments, and on a slab kept an open shell's total. The lowest state is given, and that search can miss a lower one. The values in HSE06-D3(BJ), rev-vdW-DF2 and RPBE are such single points on r²SCAN+rVV10's structures, and not those methods' own minima or saddles. RPBE has no dispersion term, so can put a state that dispersion binds, as it does a large adsorbed molecule, far too high. Short launches in RPBE start each run, seed its spins, and print the charges of r²SCAN+rVV10's orbitals, which they then hold still. Their energies and forces, of which VASP can warn, aren't used. HSE06's exact exchange is on VASP's coarser grid (PRECFOCK = Fast), which by an estimate puts about 1% of such cases off by 0.02 to 0.05 eV, or over 10% of a small value.", "search": "Paths were searched with the potential PET-MAD (PET-MAD-S 1.6, learned from r²SCAN without spin), with D3(BJ) added. From 2 choices of reacting atoms it relaxed 112 poses with the bonds half made, tried to climb from 16 of them to saddles, and drove the bonds from 26 other starts, and found 13 paths, repeats included. 3 of the lowest paths were then tried in DFT. The record gives one that runs downhill from the gas if there is one, and otherwise the lowest, preferring those without side reactions. Each saddle has a negative curvature in DFT, and was followed down on both sides. A lower path, or another reaction altogether, may exist. Any barrier between the gas and the path's start wasn't searched for in DFT. Beside those counts, a second search from 40 new starts, with another learned potential, offered DFT no further path. The lowest product was also sought by a second search, from new starts.", "clusters": "A value “on a cluster” is the slab's in HSE06-D3(BJ), plus the named method's less HSE06-D3(BJ)'s on CH5F5O2Si2, which is cut from each structure around the reacting atoms, with H on its 4 cut bonds. A gas is its own cluster. Those runs are PySCF's, all-electron and scalar-relativistic (X2C), with density fitting and no counterpoise correction. The functionals are in x2c-TZVPPall with added diffuse functions, and the VV10 and rVV10 terms are evaluated on densities that were converged without them. CCSD(T) is on restricted Hartree–Fock orbitals in x2c-TZVPPall, with a frozen core, and without the empty natural orbitals that MP2 and HSE06 hardly fill. MP2 adds those orbitals and the step to x2c-QZVPPall with diffuse functions, without extrapolating. Whatever the cluster leaves out, such as most of a molecule's binding by dispersion, stays the hybrid's. As a test of the cut, the change from r²SCAN+rVV10 to HSE06-D3(BJ) in the barrier differs by 0.03 eV between cluster and slab, or 1% of that value. In six steps of deposition, ωB97M-V's values on a cluster lay a mean 0.07 eV (6%) from its values on the whole slab in our DFT code, mostly binding more, and 0.19 eV (25%) for one adsorption.", "zero_point_terms": "They are harmonic, from the vibrations of 11 atoms at and around the reacting bonds, with all the others held. DFT's are from central differences of 0.03 Å, which soften the turning of an X–H, so that a free H₂'s or HF's reads up to about 200i cm⁻¹. "}, "known_errors": ["Where 17 saddles from the same search were set against experiments, mostly for small molecules on silicon and metals, r²SCAN+rVV10's energy from the gas was off by 0.38 eV on average (70% of their mean size), and too low in 16. Against seven measured activation energies of eliminations from silanes, halodisilanes and germanes in the gas, r²SCAN+rVV10 with zero-point terms was off by 0.18 eV on average (8%), and missed our mark on the changes between like reactions (0.28 eV off, or about 100% of their mean size). On those molecules ωB97M-V (7%) and CCSD(T) (5%) met our marks. The highest step of one atom's removal didn't predict the measured activation energies of eight whole etches of Si and SiO₂, and missed our mark. Three of those, all by halogens or their atoms, had a stage for which no path to a stable product was found, and the other five were off by 0.8 eV on average (about 80%). These checks, and any counts of repeated searches, are from calculations in our DFT code, another code. The quickest 26 of 28 steps that were searched afresh in both codes had the same sort of outcome, though in one a search found only a part of the path. Their r²SCAN+rVV10 barriers and other energies differed by a mean 0.018 eV (under 2%), and by at most 0.05 eV but for two reaction energies (0.13 and 0.28 eV), whose searches probably found different products. The other 2 weren't compared.", "In a random 44 steps with a whole barrier, a harder search from another seed moved that by a mean 0.04 eV (3%), and lowered no highest saddle by over 0.05 eV, but in two it found only a barrier 0.3 or 0.5 eV (5 or 48%) higher. Of eight with a partial or stray path, it lowered one by 1.05 eV (75% of those barriers' mean). Of 11 with no barrier, it gave a saddle in one. ", "Energies are electronic ones, extrapolated to no smearing, with no zero-point, thermal or entropy terms and no spin–orbit coupling. They hold for this slab and coverage, and the slab's size wasn't varied for this case.", "A surface that earlier steps prepared may not be in its lowest form. "], "reacting_bonds": {"mechanism_searched": "The reacting Si atom gains F, and the O atom from which it parts gains CHF₂.", "site_and_mechanism": "directly", "bonds_to_form": ["Si74–F100", "O77–C98"], "bonds_to_break": ["F100–C98", "Si74–O77"]}, "outcome": "One saddle was found on the path.", "values": [{"quantity": "barrier", "definition": "The energy of the saddle less that of the adsorbed complex. The path itself starts 0.19 eV above the latter, and no barrier between those two was calculated.", "eV": {"r²SCAN+rVV10": 2.48, "CCSD(T) on a cluster": 2.83, "HSE06-D3(BJ)": 2.76, "rev-vdW-DF2": 2.42, "RPBE": 2.8, "ωB97M-V on a cluster": 2.65}, "agreement": "The slab's 3 methods with dispersion span 0.34 eV, or 14% of r²SCAN+rVV10's value.", "zero_point_term_to_add_eV": {"r²SCAN+rVV10": -0.06}}, {"quantity": "saddle's energy from the gas", "definition": "The energy of the saddle less that of the reactants apart. It's negative where the saddle lies below the gas's level.", "eV": {"r²SCAN+rVV10": 2.07, "CCSD(T) on a cluster": 2.54, "HSE06-D3(BJ)": 2.48, "rev-vdW-DF2": 2.12, "RPBE": 3.03, "ωB97M-V on a cluster": 2.36}, "agreement": "The slab's 3 methods with dispersion agree on the sign, and span 0.41 eV, or 20% of r²SCAN+rVV10's value. RPBE, without dispersion, has the same sign as r²SCAN+rVV10.", "zero_point_term_to_add_eV": {"r²SCAN+rVV10": -0.03}}, {"quantity": "reverse barrier", "definition": "The energy of the saddle less that of the path's end.", "eV": {"r²SCAN+rVV10": 2.5, "CCSD(T) on a cluster": 2.87, "HSE06-D3(BJ)": 2.75, "rev-vdW-DF2": 2.45, "RPBE": 2.79, "ωB97M-V on a cluster": 2.69}, "agreement": "The slab's 3 methods with dispersion span 0.30 eV, or 12% of r²SCAN+rVV10's value.", "zero_point_term_to_add_eV": {"r²SCAN+rVV10": -0.06}}, {"quantity": "largest rise", "definition": "Each method's own largest rise from one state to a later one, between the reactants and the products, among the states that it calculated. In r²SCAN+rVV10 it's from the adsorbed complex to the saddle.", "eV": {"r²SCAN+rVV10": 2.48, "CCSD(T) on a cluster": 2.83, "HSE06-D3(BJ)": 2.76, "rev-vdW-DF2": 2.42, "RPBE": 3.03, "ωB97M-V on a cluster": 2.65}, "agreement": "The slab's 3 methods with dispersion span 0.34 eV, or 14% of r²SCAN+rVV10's value.", "zero_point_term_to_add_eV": {"r²SCAN+rVV10": -0.06}}, {"quantity": "adsorption energy", "definition": "The energy of the adsorbed complex less that of the reactants apart. It's negative where the gas binds, before it reacts. Only places near the reacting sites were searched.", "eV": {"r²SCAN+rVV10": -0.41, "CCSD(T) on a cluster": -0.29, "HSE06-D3(BJ)": -0.27, "rev-vdW-DF2": -0.3, "RPBE": 0.23, "ωB97M-V on a cluster": -0.29}, "agreement": "The slab's 3 methods with dispersion agree on the sign, and span 0.14 eV, or 34% of r²SCAN+rVV10's value. RPBE, without dispersion, has the opposite sign to r²SCAN+rVV10.", "zero_point_term_to_add_eV": {"r²SCAN+rVV10": 0.03}}, {"quantity": "reaction energy", "definition": "The energy of the path's end less that of the reactants apart. It's negative where the step releases energy. The product is the minimum in which this path ends, and may not be the lowest.", "eV": {"r²SCAN+rVV10": -0.43, "CCSD(T) on a cluster": -0.32, "HSE06-D3(BJ)": -0.27, "rev-vdW-DF2": -0.33, "RPBE": 0.24, "ωB97M-V on a cluster": -0.33}, "agreement": "The slab's 3 methods with dispersion agree on the sign, and span 0.16 eV, or 37% of r²SCAN+rVV10's value. RPBE, without dispersion, has the opposite sign to r²SCAN+rVV10.", "zero_point_term_to_add_eV": {"r²SCAN+rVV10": 0.03}}, {"quantity": "reaction energy to the lowest product found", "definition": "The same equation's energy, to the lowest product of a separate search over sites and conformers, which a learned potential proposed and DFT relaxed. No path to that product was calculated. This case's series take this value. Its route or site: directly. In it O63 is bonded to C98 and Si48; Si74 is bonded to F100, F96, F94 and O77; C98 is bonded to H99, F101, O63 and F102; F100 is bonded to Si74. r²SCAN+rVV10 chose that product, and in RPBE the record's other one is lower.", "eV": {"r²SCAN+rVV10": -0.54, "HSE06-D3(BJ)": -0.29, "rev-vdW-DF2": -0.42}}], "rate_constants": {"about": "log₁₀ of rates in s⁻¹ over one saddle at one site, by harmonic transition-state theory. Each takes its method's energies, and r²SCAN+rVV10's quantum vibrations of the atoms that the zero-point terms cover, with those under 50 cm⁻¹ raised to that. The spread is that of the methods with dispersion. It isn't the whole error, since tunnelling, other paths, anharmonic motion and the other atoms' entropy are left out. None is given where a barrier is too low for the theory, or from a molecule that the method binds by under 3kT. They haven't been checked against measurements, and aren't rates of growth or etching.", "tables": [{"of": "From the gas over the saddle. It's for a free site and an ideal gas at 1 Torr, and holds while adsorbed molecules mostly desorb again. None is given where they would mostly fill the site.", "rates": [{"celsius": 25, "log10_per_second": {"r²SCAN+rVV10": -34.1, "CCSD(T) on a cluster": -42.0, "HSE06-D3(BJ)": -41.0, "rev-vdW-DF2": -34.8, "RPBE": -50.2, "ωB97M-V on a cluster": -38.9}, "spread_in_decades": 7.9}, {"celsius": 250, "log10_per_second": {"r²SCAN+rVV10": -18.9, "CCSD(T) on a cluster": -23.4, "HSE06-D3(BJ)": -22.9, "rev-vdW-DF2": -19.3, "RPBE": -28.1, "ωB97M-V on a cluster": -21.6}, "spread_in_decades": 4.5}, {"celsius": 600, "log10_per_second": {"r²SCAN+rVV10": -10.6, "CCSD(T) on a cluster": -13.3, "HSE06-D3(BJ)": -12.9, "rev-vdW-DF2": -10.8, "RPBE": -16.1, "ωB97M-V on a cluster": -12.2}, "spread_in_decades": 2.7}]}, {"of": "From the adsorbed complex over the saddle. The molecule can desorb instead, so this doesn't rank gases by how readily they react.", "rates": [{"celsius": 25, "log10_per_second": {"r²SCAN+rVV10": -29.2, "CCSD(T) on a cluster": -34.9, "HSE06-D3(BJ)": -33.7, "rev-vdW-DF2": -28.1, "RPBE": null, "ωB97M-V on a cluster": -32.0}, "spread_in_decades": 6.8}, {"celsius": 250, "log10_per_second": {"r²SCAN+rVV10": -11.5, "CCSD(T) on a cluster": -14.8, "HSE06-D3(BJ)": -14.1, "rev-vdW-DF2": -10.9, "RPBE": null, "ωB97M-V on a cluster": -13.1}, "spread_in_decades": 3.9}, {"celsius": 600, "log10_per_second": {"r²SCAN+rVV10": -2.0, "CCSD(T) on a cluster": -4.0, "HSE06-D3(BJ)": -3.6, "rev-vdW-DF2": -1.6, "RPBE": null, "ωB97M-V on a cluster": -3.0}, "spread_in_decades": 2.4}]}, {"of": "Backwards from the path's end over the saddle.", "rates": [{"celsius": 25, "log10_per_second": {"r²SCAN+rVV10": -29.1, "CCSD(T) on a cluster": -35.3, "HSE06-D3(BJ)": -33.3, "rev-vdW-DF2": -28.2, "RPBE": -34.0, "ωB97M-V on a cluster": -32.3}, "spread_in_decades": 7.1}, {"celsius": 250, "log10_per_second": {"r²SCAN+rVV10": -11.3, "CCSD(T) on a cluster": -14.8, "HSE06-D3(BJ)": -13.7, "rev-vdW-DF2": -10.8, "RPBE": -14.0, "ωB97M-V on a cluster": -13.1}, "spread_in_decades": 4.0}, {"celsius": 600, "log10_per_second": {"r²SCAN+rVV10": -1.7, "CCSD(T) on a cluster": -3.8, "HSE06-D3(BJ)": -3.2, "rev-vdW-DF2": -1.4, "RPBE": -3.4, "ωB97M-V on a cluster": -2.8}, "spread_in_decades": 2.4}]}]}, "states": {"about": "All of these are r²SCAN+rVV10's, unless a key names another method. An atom's number is its place in the cell, and a bonded neighbour is any atom within about 1.3 times the sum of the covalent radii, which at a saddle can be a mere contact. Energies count from the surface before the step, with any arriving gas far away. An imaginary wavenumber is from DFT's curvature along a direction that the optimiser's model gave, so its size is roughly a lower limit. Stiff vibrations are the harmonic ones above 1300 cm⁻¹, of the atoms around the reacting bonds alone. A slab's gap and edges are those of the whole thin slab at its k-points, surface states and underside included, so they aren't the material's own. Where a molecule has no bound empty level, its LUMO is a state of its box. The dipole is the whole cell's, and is positive where its positive end is on top. Bader's charges are from VASP's smooth valence density, in basins that critic2 found, and in tests lay up to 0.23 e from those of our DFT code (about 6% of Si's, and 10% of H's). ", "in_order": [{"state": "the surface before the step", "is": "a minimum", "lengths_Å": {"Si74–O77": 1.6}, "bonded_neighbours_Å": {"Si74": "F96 1.56, F94 1.57, O77 1.60, O63 1.60", "O77": "Si69 1.60, Si74 1.60"}, "bader_charges_e": {"Si74": 3.28, "O77": -1.62}, "gap_eV": {"r²SCAN+rVV10": 6.51, "HSE06-D3(BJ)": 7.67}, "band_edges_from_the_vacuum_eV": {"r²SCAN+rVV10": {"highest_filled": -8.84, "lowest_empty": -2.33}, "HSE06-D3(BJ)": {"highest_filled": -9.83, "lowest_empty": -2.16}}, "dipole_e_Å": -0.88, "angles_deg": {"Si74–O77–Si69": 157}}, {"state": "the arriving gas", "is": "a molecule of CHF₃", "lengths_Å": {"F100–C98": 1.34}, "stiff_vibrations_per_cm": [1368, 1372, 3106], "bonded_neighbours_Å": {"C98": "H99 1.09, F100 1.34, F102 1.34, F101 1.34", "F100": "C98 1.34"}, "bader_charges_e": {"C98": 1.88, "F100": -0.67}, "homo_lumo_gap_eV": {"r²SCAN+rVV10": 9.81, "HSE06-D3(BJ)": 10.62}}, {"state": "the adsorbed complex", "is": "a minimum off the path, the lowest that was found with the gas whole, which may lie at another site", "energy_eV": -0.41, "lengths_Å": {"F100–C98": 1.34, "H99–F92": 2.34, "F101–Si74": 3.24}, "stiff_vibrations_per_cm": [1368, 1375, 3162], "bonded_neighbours_Å": {"Si74": "F96 1.57, F94 1.57, O63 1.60, O77 1.60", "F92": "Si72 1.57", "C98": "H99 1.09, F100 1.34, F102 1.34, F101 1.35", "H99": "C98 1.09", "F100": "C98 1.34", "F101": "C98 1.35"}, "bader_charges_e": {"Si74": 3.28, "F92": -0.83, "C98": 1.81, "H99": 0.19, "F100": -0.67, "F101": -0.67, "sum over the atoms from the gas": -0.01}, "gap_eV": {"r²SCAN+rVV10": 6.54, "HSE06-D3(BJ)": 7.7}, "dipole_e_Å": -0.75}, {"state": "the path's start", "is": "a minimum", "energy_eV": -0.22, "lengths_Å": {"Si74–F100": 3.12, "O77–C98": 3.61, "F100–C98": 1.35, "Si74–O77": 1.6}}, {"state": "the saddle", "is": "a saddle", "energy_eV": 2.07, "lengths_Å": {"Si74–F100": 1.67, "O77–C98": 2.33, "F100–C98": 2.39, "Si74–O77": 1.74}, "angles_deg": {"C98–F100–Si74": 107, "O77–Si74–F100": 86, "F100–C98–O77": 59, "Si74–O77–C98": 107}, "stiff_vibrations_per_cm": [1471, 3214], "bonded_neighbours_Å": {"Si74": "F96 1.60, F100 1.67, F94 1.68, O63 1.65, O77 1.74", "O77": "Si69 1.63, Si74 1.74", "C98": "H99 1.09, F101 1.25, F102 1.26", "F100": "Si74 1.67"}, "bader_charges_e": {"Si74": 3.29, "O77": -1.54, "C98": 1.66, "F100": -0.83, "sum over the atoms from the gas": -0.04}, "gap_eV": {"r²SCAN+rVV10": 2.47, "HSE06-D3(BJ)": 3.79}, "dipole_e_Å": 0.07}, {"state": "the path's end", "is": "a minimum", "energy_eV": -0.43, "lengths_Å": {"Si74–F100": 1.56, "O77–C98": 1.37, "F100–C98": 3.01, "Si74–O77": 3.28}, "stiff_vibrations_per_cm": [1342, 1390, 3136], "bonded_neighbours_Å": {"Si74": "F100 1.56, F96 1.57, F94 1.57, O63 1.59", "O77": "C98 1.37, Si69 1.63", "C98": "H99 1.09, F101 1.35, F102 1.37, O77 1.37", "F100": "Si74 1.56"}, "bader_charges_e": {"Si74": 3.29, "O77": -1.4, "C98": 1.76, "F100": -0.83, "sum over the atoms from the gas": -0.23}, "gap_eV": {"r²SCAN+rVV10": 6.56, "HSE06-D3(BJ)": 7.7}, "dipole_e_Å": -0.82}]}, "structures": {"about": "Positions in Å of the reacting groups and the atoms that hold them, with the vacuum along +z. The minima and saddles are r²SCAN+rVV10's. The slab is periodic in its plane, so two bonded atoms may be printed a cell apart.", "the path's start": "O63 6.78 3.22 13.19; Si69 5.98 -0.37 14.29; Si74 5.46 2.60 13.87; O77 5.76 1.20 14.58; F94 4.45 2.31 12.68; F96 4.80 3.62 14.84; C98 7.83 2.39 17.29; H99 8.85 2.40 16.90; F100 7.02 3.14 16.51; F101 7.76 2.87 18.53; F102 7.35 1.13 17.29", "the saddle": "O63 6.72 3.26 13.13; Si69 6.02 -0.42 14.31; Si74 5.52 2.59 14.04; O77 6.07 1.13 14.81; F94 4.93 1.65 12.78; F96 4.09 3.27 14.21; C98 7.31 1.78 16.67; H99 7.98 2.00 15.84; F100 6.05 3.37 15.42; F101 6.94 2.64 17.50; F102 7.17 0.60 17.11", "the path's end": "O63 6.74 3.28 13.15; Si69 6.24 -0.81 14.38; Si74 5.38 3.57 13.92; O77 6.59 0.69 14.92; F94 4.37 2.38 13.75; F96 4.71 4.87 13.37; C98 6.61 1.03 16.24; H99 7.27 1.89 16.41; F100 5.69 3.79 15.44; F101 5.36 1.31 16.67; F102 7.04 -0.02 17.00"}, "notes_on_the_results": {"doubts": ["This is one patch of 1.5 nm² of one glass, whose sites differ from each other and from other patches'. It has strained small rings, and hollows about 5 Å deep. Its highest filled level lies at its back."]}, "run_times": ["search for the lowest product with the learned potential PET-MAD and D3(BJ), 2 runs (97 to 102 atoms): 467 to 510 s each on 16 vCPUs (AMD EPYC, Intel Xeon).", "relaxations with the learned potential PET-MAD and D3(BJ) (97 atoms): 380 s on 8 vCPUs (AMD EPYC).", "search for the step's paths with the learned potential PET-MAD and D3(BJ) (102 atoms): 4,743 s on 16 vCPUs (AMD EPYC).", "starts for a second search with the learned potential PET-MAD and D3(BJ) (102 atoms): 430 s on 8 vCPUs (AMD EPYC).", "searches for saddles and their ends with a learned potential, and not DFT (102 atoms): 129 s on one shared H100.", "first guesses at the step's saddles with the learned potential PET-MAD and D3(BJ) (102 atoms): 568 s on 16 vCPUs (AMD EPYC).", "relaxations with a learned potential, and not DFT (102 atoms): 63 s on one shared H100.", "checks of the proposed structures with the learned potential PET-MAD and D3(BJ) (102 atoms): 28 s on 8 vCPUs (AMD EPYC).", "single points of a molecule or a capped cluster in HSE06-D3(BJ), ωB97M-V, r²SCAN+rVV10, in a triple-zeta basis, in PySCF, 5 runs (5 to 15 atoms): 31 to 132 s each on 8 vCPUs (AMD EPYC, Intel Xeon).", "CCSD(T) of a molecule or a capped cluster in a triple-zeta basis, with MP2 in a quadruple-zeta one, in PySCF, 2 runs (5 to 10 atoms): 25 to 195 s each on 8 vCPUs (AMD EPYC, Intel Xeon).", "CCSD(T) of a molecule or a capped cluster in a triple-zeta basis, with MP2 in a quadruple-zeta one, in PySCF, 3 runs (15 atoms): 913 to 1,476 s each on 16 vCPUs (AMD EPYC, Intel Xeon)."]}